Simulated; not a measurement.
{"formula": "ScMg2Au", "space_group": "Cmcm", "property": "plasma frequency and Fermi velocity", "method": {"name": "r²SCAN", "program": "The DFT code and BoltzTraP2 26.3.1", "known_error": "In our tests on 28 metals, its plasma frequencies missed the measured ones by 13% in the median and were mostly too high, most of all in the magnets Fe and FeSn, at 1.7 and 2.6 times the measured."}, "notes": ["BoltzTraP2 interpolated the bands from 551 irreducible k-points. The sums over the Fermi surface are at 300 K, without spin–orbit coupling. The plasma frequency is Drude's, unscreened. All electrons are taken to have one mean free path λ, which isn't calculated. Correlations that make electrons heavier are left out."], "structure": {"cell": {"a": 3.915, "b": 10.204, "c": 8.375}, "sites": [["Sc", "4c", 0, 0.0558, 0.25], ["Mg", "8f", 0, 0.3585, 0.0518], ["Au", "4c", 0, 0.7582, 0.25]], "relaxed_in": "r²SCAN", "starting_structure": "a calculated one from the Alexandria database"}, "values": {"plasma_frequency_eV": 3.93, "rms_fermi_velocity_1e5_m_per_s": 4.4, "resistivity_times_mean_free_path_1e-16_ohm_m2": 15.0, "lowest_plasma_frequency_eV": 3.81, "highest_plasma_frequency_eV": 4.0, "resistivity_times_mean_free_path_along_best_axis_1e-16_ohm_m2": 14.6, "resistivity_times_mean_free_path_along_worst_axis_1e-16_ohm_m2": 15.3}, "ground_state": {"method": "r²SCAN", "program": "dft", "energy_above_hull_meV_per_atom": 40, "magnetic_order": "none"}, "notes_on_the_results": {"notes": ["The plasma frequency is 4.00 eV along b, 3.99 along a and 3.81 along c, with a root mean square of 3.93. On their own k-mesh, these sums have 0.64 states per eV and atom at the Fermi level.", "The resistivity times λ is 14.6 × 10⁻¹⁶ Ω m² along a, 15.2 along b and 15.3 along c, with a harmonic mean of 15.0."]}, "run_times": {"this_property": ["r²SCAN single point with band energies (8 atoms, 320 k-points, bands at 88 k-points): 27 s on 4 vCPUs (Intel Xeon).", "r²SCAN single point with band energies, 4 runs (8 atoms, 320 k-points): from 5 s (bands at 238 k-points) to 16 s (bands at 320 k-points) on 16 vCPUs (AMD EPYC), summing to 40 s.", "BoltzTraP2, band interpolation and Boltzmann transport, 3 runs (8 atoms, 5 bands): from 4 s (88 irreducible k-points) to 6 s (551 irreducible k-points) on 4 vCPUs (AMD EPYC), summing to 15 s.", "Together these used 13 vCPU-minutes."]}}